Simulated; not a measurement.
{"formula": "KAgZrSe3", "space_group": "Cmcm", "property": "refractive index and optical absorption", "method": {"name": "r²SCAN+rVV10 by independent particles, moved to HSE06's gap, without excitons, local fields, phonons or spin–orbit coupling", "program": "dft", "known_error": "In our tests on 54 crystals with direct gaps over 1.2 eV, it missed the refractive index measured below the gap by 3% on average, while Abbe numbers were about a quarter too high, and absorption near the edge was often only half the measured."}, "notes": ["The onsets share the error of HSE06's gap. In our tests on nine compounds of Cu with an early transition metal, HSE06 was usually too wide, by 0.3 eV on average, and in two such oxides of Ag it was within 0.25.", "The remaining notes are on the crystal's structure and ground state.", "r²SCAN+rVV10 puts Cu's and Ag's filled d levels too high, so such a compound's gap is typically 0.6 to 1.1 eV too narrow, and can close."], "caution": "Some of these results are doubtful; see the notes after them.", "structure": {"cell": {"a": 3.96, "b": 14.469, "c": 10.455}, "sites": [["K", "4c", 0, 0.2508, 0.25], ["Ag", "4c", 0, 0.5471, 0.25], ["Zr", "4a", 0, 0, 0], ["Se", "4c", 0, 0.9302, 0.25], ["Se", "8f", 0, 0.3712, 0.5341]], "relaxed_in": "r²SCAN+rVV10", "starting_structure": "a calculated one, made by putting other elements into a structure from the Materials Project or the Crystallography Open Database and relaxing it with the learned potential PET-OMat"}, "values": {"refractive_index_at_long_wavelengths": 2.92, "electronic_permittivity": 8.5, "refractive_index_at_589_nm": 3.4, "refractive_index_at_589_nm_by_polarisation": {"along a": 3.52, "along b": 2.84, "along c": 3.77}, "birefringence_at_long_wavelengths": 0.499, "birefringence_at_589_nm": 0.925, "abbe_number": null, "onset_of_direct_absorption_at_1_per_μm_eV": 1.16, "onset_above_band_gap_eV": 0.07, "onset_of_direct_absorption_at_10_per_μm_eV": 2.16, "direct_absorption_at_589_nm_per_μm": 8.1, "efficiency_of_an_ideal_solar_cell_0.5_μm_thick_by_direct_absorption_percent": 30.7}, "ground_state": {"method": "r²SCAN+rVV10", "program": "dft", "energy_above_hull_meV_per_atom": 39, "magnetic_order": "none"}, "notes_on_the_results": {"notes": ["Every transition is moved up by 0.43 eV, which makes the least direct gap 1.09 eV, as in HSE06. That is also its band gap.", "The transition across r²SCAN+rVV10's least direct gap, at Γ, is weak: its Kane energy 2|p|²/m is 0.25 eV, as a mean over polarisations (0.74 along a, 0.00 along b and 0.00 along c). That is summed over the 2 transitions within about 0.03 eV of the lowest. The first transition at that point whose mean Kane energy is 1 eV or more lies 0.67 eV higher.", "Some polarisation reaches 1 per μm at 1.11 eV, and at 1.77 eV all of them do, a spread of 0.66 eV. By axis, it is first reached at 1.11 eV along a, 1.74 eV along b and 1.77 eV along c.", "Up to 8 eV, the mean ε₂, smoothed by 0.1 eV, has peaks of 12 at 3.0 eV, 8.6 at 5.6 eV and 6.4 at 7.0 eV.", "Light of 589 nm lies above the direct gap, so the index there is the real part of a complex one, which we haven't tested and which can change fast with the wavelength. The mean index rises by 0.6546 from 656 to 486 nm, for an Abbe number of 3.7, which doesn't count, since the crystal absorbs at or near those wavelengths.", "Sunlight (AM1.5G) offers 44.4 mA/cm² above the band gap of 1.09 eV, of which a film 500 nm thick on a mirror, with no reflection at its front, absorbs 41.9. With only the radiative loss of a perfect absorber with that gap, a film's efficiency would be 30.7%.", "The remaining notes are on the crystal's structure and ground state.", "The crystal lies 39 meV per atom above another structure of this formula, one from Alexandria in space group P2_1/m."]}, "run_times": {"this_property": ["HSE06 single point with band energies (12 atoms, 81 k-points, bands at 5 k-points): 35 s on 16 vCPUs (AMD EPYC).", "HSE06 single point (12 atoms, 81 k-points): 41 s on 16 vCPUs (AMD EPYC).", "r²SCAN+rVV10 single point with independent-particle optics (12 atoms, 120 k-points, 60-point k-mesh for the optics, 153 bands, k·p interpolation between the k-points): 92 s on 4 vCPUs (AMD EPYC).", "r²SCAN+rVV10 single point with independent-particle optics (12 atoms, 120 k-points, 1 k-point for the optics, 29 empty bands): 38 s on 4 vCPUs (AMD EPYC).", "Together these used 29 vCPU-minutes."]}}